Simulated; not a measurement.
{"formula": "AuTiS2", "space_group": "P6_3/mmc", "property": "Bader charges", "method": {"name": "r²SCAN, with Bader's analysis of the density", "program": "our DFT code", "known_error": "In our tests on over 100 crystals, our DFT code's and VASP's mean charges of an element differed by 0.01 e in the median, and by about 0.3 e at most, in perchlorates, where our DFT code's match a calculation with all the electrons."}, "notes": ["A Bader charge is not an oxidation state: in a salt it's usually smaller, and in an alloy it also counts how the atoms share the space.", "Our own script averages the atoms' charges, and gives any maximum of the density on a bond between two like atoms of a non-metal or metalloid to those atoms.", "The values leave out spin–orbit coupling.", "The remaining notes are on the crystal's structure and ground state.", "r²SCAN can choose the wrong magnetic order, or give one to a crystal that really has none."], "caution": "The crystal's structure or ground state is in some doubt; see the notes after the results.", "values": {"mean_charges_e": {"Au": 0.18, "Ti": 1.66, "S": -0.92}, "mean_basin_volumes_Å3": {"Au": 24.2, "Ti": 9.7, "S": 21.2}}, "structure": {"cell": {"a": 3.422, "c": 15.038}, "sites": [["Au", "2a", 0, 0, 0], ["Ti", "2c", "1/3", "2/3", 0.25], ["S", "4e", 0, 0, 0.1534]], "relaxed_in": "r²SCAN", "starting_structure": "a calculated one from the Alexandria database"}, "ground_state": {"method": "r²SCAN", "program": "our DFT code", "energy_above_hull_meV_per_atom": 49, "magnetic_order": "antiferromagnetic"}, "notes_on_the_results": {"notes": ["The remaining notes are on the crystal's structure and ground state.", "Calculated moments can open a gap as narrow as this crystal's in one that is really a metal, as r²SCAN's do in TaSe₂, though a real gap may also be wider."]}, "run_times": {"this_property": ["Our DFT code, r²SCAN single point with Bader charges (8 atoms, 363 k-points, spin-polarised): 41 s on 4 vCPUs (Intel Xeon)."]}}